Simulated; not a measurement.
{"material": "W₅Si₃ on c-BN(001)", "family": "contacts to nitride semiconductors", "design": {"semiconductor": "c-BN", "face": "(001)", "contact": "W5Si3"}, "name": "W₅Si₃ on c-BN(001)", "semiconductor": "c-BN", "semiconductor_face": "(001)", "contact": "W5Si3", "contact_structure": "W₅Si₃ type", "contact_space_group": "I4/mcm", "spin": "none, so any magnetic order is left out", "terminating_element": null, "segregated_element": null, "method": "Periodic cells of alternating semiconductor and contact, each with two interfaces and its own orientation of the contact, which takes the strain. The learned potential PET-MAD chose each cell's endings and arrangement. Our DFT code then relaxed all but the semiconductor's middle in r²SCAN (PAW, 480 eV). A barrier joins r²SCAN's Fermi level to the bulk's HSE06 band edges through the electrostatic potential in that middle, with spin–orbit coupling in the valence edge. It and the interface energy are means of the cell's two interfaces. The interface energy is against the bulk semiconductor and the strained contact, whose strain energy is the learned potential's, at the chemical potentials given, which are in the middle of any range that is left free, and against the pure element for any added atoms. That with no reservoir has each cell at the potentials that favour it least, of those that the two crystals allow. A relaxation has settled once its forces are under 0.12 eV/Å and the next step promises under 0.03 eV, or once they are under 0.35 eV/Å and two steps have gained under 0.03 eV.", "check_against_measurements": {"summary": "This method failed its comparison with measurements on such contacts. Against published electron barriers of 13 contacts on GaN and AlN, it was 1.16 eV off (root mean square), though studies of n-type and p-type layers differ by more than that among themselves. Within one study, the difference between two contacts was 1.00 eV off, which is worse than the 0.42 eV of predicting none. AlGaN₂, BN, most compounds and interface energies are unchecked. That comparison came before the search was made to favour stoichiometric faces, and a rerun of most of its cases was still worse than predicting none. The calculated gaps of GaN and AlN are 3.15 and 5.61 eV, against a measured 3.43 (Liu et al., MRS Proceedings) and 6.02 (Physical Review B 82, 075208, 2010). So these values are this method's, and aren't known to be a real contact's.", "properties": {}}, "notes": ["every interface is clean and at 0 K; the search lets the outer 3 to 4 Å of each crystal mix, which for a reactive metal can take up most or all of the contact, as that may be only 11 Å thick", "the search is short and can miss the lowest arrangement, and the barriers have no image lowering or band bending", "the k-mesh is shifted to leave out the zone's centre, so states at a band's very edge aren't sampled; a negative barrier means that the Fermi level lies in the band, and its size is rough", "VASP supplied the band edges' small steps from the k-mesh to the true extrema, and the spin–orbit shift", "in choosing the cells, any more or less N than a stoichiometric face has was priced at whichever end of the semiconductor's range of chemical potentials favours it least"], "electron_barrier_eV": 2.93, "hole_barrier_eV": 2.86, "hse06_band_gap_eV": 5.78, "interface_energy_J_per_m2": 3.98, "interface_energy_with_no_reservoir_J_per_m2": 4.42, "values_are": "means over the cells", "cells_without_a_result": 0, "barrier_standard_error_eV": 0.19, "barrier_standard_error_is": "from the 0.27 eV by which such a contact's cells usually scatter", "chemical_potentials_against_the_elements_eV": {"B": -1.32, "N": -1.32, "W": -0.13, "Si": -0.21}, "cells": [{"contact_face": "(101)", "contact_strains_percent": [6.2, -5.5], "area_angstrom2": 52.2, "formula": "B72N73Si18W29", "electron_barrier_eV": 2.75, "hole_barrier_eV": 3.04, "interface_energy_J_per_m2": 4.09, "rough_electron_barriers_at_the_semiconductors_upper_and_lower_faces_from_the_field_in_its_middle_eV": [2.56, 2.93], "k_mesh": [4, 4, 1], "largest_force_eV_per_angstrom": 0.233, "relaxation_settled": true, "thickest_mixed_layer_angstrom": 0.0, "contact_atoms": 47, "contact_atoms_over_3.6_angstrom_from_the_semiconductors": 28, "structure_from_the_learned_potential": {"lattice_angstrom": [[5.11, 5.11, 0.0], [-5.11, 5.11, 0.0], [-0.664, 0.536, 30.089]], "species": ["W", "Si", "W", "W", "Si", "W", "W", "W", "Si", "W", "Si", "W", "W", "Si", "N", "N", "N", "N", "N", "B", "B", "B", "B", "B", "B", "B", "B", "N", "N", "N", "N", "N", "N", "N", "N", "B", "B", "B", "B", "B", "B", "B", "B", "N", "N", "N", "N", "N", "N", "N", "N", "B", "B", "B", "B", "B", "B", "B", "B", "N", "N", "N", "N", "N", "N", "N", "N", "B", "B", "B", "B", "B", "B", "B", "B", "N", "N", "N", "N", "N", "N", "N", "N", "B", "B", "B", "B", "B", "B", "B", "B", "N", "N", "N", "N", "N", "N", "N", "N", "B", "B", "B", "B", "B", "B", "B", "B", "N", "N", "N", "N", "N", "N", "N", "N", "B", "B", "B", "B", "B", "B", "B", "B", "N", "N", "N", "N", "N", "N", "N", "N", "B", "B", "B", "B", "B", "B", "B", "B", "N", "N", "N", "N", "N", "N", "N", "N", "B", "B", "B", "B", "B", "B", "B", "B", "N", "N", "N", "N", "W", "W", "Si", "Si", "W", "Si", "W", "W", "Si", "W", "W", "Si", "W", "Si", "W", "W", "Si", "W", "W", "Si", "W", "Si", "W", "W", "Si", "W", "Si", "W", "W", "Si", "W", "W", "Si"], "cartesian_positions_angstrom": [[0.028, 7.697, -12.03], [4.325, 4.93, -11.848], [0.016, 2.184, -11.815], [-0.696, 4.91, -11.796], [-2.574, 6.746, -11.553], [2.077, 6.081, -11.191], [-3.717, 4.722, -10.362], [-1.54, 8.653, -9.786], [1.091, 4.41, -9.644], [-1.087, 6.117, -9.669], [4.189, 5.95, -9.614], [-1.316, 3.216, -9.276], [1.308, 1.996, -9.154], [1.524, 7.038, -8.935], [-0.137, 7.602, -8.533], [-3.818, 5.199, -8.143], [3.82, 4.994, -8.131], [1.277, 5.333, -8.049], [-1.262, 4.983, -8.012], [0.01, 10.188, -7.29], [2.569, 5.117, -7.255], [-2.572, 5.095, -7.237], [-2.357, 2.582, -7.221], [0.063, 2.561, -7.23], [0.012, 5.124, -7.175], [2.262, 2.531, -7.176], [-0.043, 7.661, -7.096], [2.53, 3.804, -6.348], [2.607, 6.411, -6.332], [-2.564, 3.814, -6.319], [0.009, 8.921, -6.334], [-0.01, 1.269, -6.328], [-2.548, 6.395, -6.32], [0.029, 3.834, -6.297], [-0.002, 6.409, -6.284], [-1.264, 3.831, -5.401], [3.818, 3.829, -5.411], [1.266, 1.269, -5.408], [-1.252, 1.285, -5.41], [1.309, 6.402, -5.396], [1.288, 8.93, -5.405], [1.271, 3.834, -5.39], [-1.291, 6.403, -5.381], [3.831, 5.11, -4.525], [-1.282, 5.114, -4.513], [-3.837, 5.098, -4.524], [1.29, 5.117, -4.518], [-1.276, 2.554, -4.504], [1.276, 2.552, -4.508], [-1.288, 7.675, -4.503], [1.286, 7.668, -4.511], [5.11, 5.107, -3.607], [-0.0, 2.555, -3.6], [-2.552, 2.556, -3.596], [-2.561, 5.108, -3.606], [2.548, 2.556, -3.595], [2.56, 5.112, -3.606], [0.006, 5.113, -3.606], [0.005, 7.667, -3.602], [0.0, 1.278, -2.71], [0.0, 3.832, -2.71], [-2.555, 3.832, -2.71], [-2.555, 6.387, -2.71], [2.555, 3.832, -2.71], [2.555, 6.387, -2.71], [0.0, 6.387, -2.71], [0.0, 8.942, -2.71], [-3.832, 3.832, -1.807], [1.278, 1.278, -1.807], [3.832, 6.387, -1.807], [-1.278, 3.832, -1.807], [-1.278, 6.387, -1.807], [3.832, 3.832, -1.807], [1.278, 3.832, -1.807], [1.278, 6.387, -1.807], [-3.832, 5.11, -0.903], [1.278, 2.555, -0.903], [-1.278, 2.555, -0.903], [-1.278, 5.11, -0.903], [-1.278, 7.665, -0.903], [3.832, 5.11, -0.903], [1.278, 5.11, -0.903], [1.278, 7.665, -0.903], [-2.555, 2.555, 0.0], [-2.555, 5.11, 0.0], [5.11, 5.11, 0.0], [0.0, 2.555, 0.0], [0.0, 5.11, 0.0], [0.0, 7.665, 0.0], [2.555, 2.555, 0.0], [2.555, 5.11, 0.0], [-2.555, 3.832, 0.903], [-2.555, 6.387, 0.903], [0.0, 1.278, 0.903], [0.0, 3.832, 0.903], [0.0, 6.387, 0.903], [0.0, 8.942, 0.903], [2.555, 3.832, 0.903], [2.555, 6.387, 0.903], [3.832, 6.387, 1.807], [-1.278, 3.832, 1.807], [-3.832, 3.832, 1.807], [1.278, 1.278, 1.807], [1.278, 3.832, 1.807], [1.278, 6.387, 1.807], [-1.278, 6.387, 1.807], [3.832, 3.832, 1.807], [-1.278, 2.555, 2.71], [-1.278, 5.11, 2.71], [-3.832, 5.11, 2.71], [1.278, 2.555, 2.71], [1.278, 5.11, 2.71], [1.278, 7.665, 2.71], [-1.278, 7.665, 2.71], [3.832, 5.11, 2.71], [5.112, 5.11, 3.596], [0.006, 2.558, 3.602], [2.551, 7.661, 3.599], [-2.554, 5.11, 3.595], [2.554, 2.554, 3.594], [2.549, 5.123, 3.598], [0.007, 5.109, 3.6], [0.002, 7.667, 3.601], [-2.553, 3.829, 4.501], [-0.003, 1.275, 4.506], [-2.554, 6.387, 4.515], [-0.009, 8.945, 4.522], [2.538, 6.39, 4.52], [2.539, 3.84, 4.509], [0.006, 3.839, 4.52], [0.001, 6.385, 4.522], [-3.838, 6.361, 5.384], [-3.814, 3.849, 5.383], [3.795, 3.876, 5.386], [-1.264, 6.355, 5.391], [-1.284, 1.286, 5.384], [-1.28, 3.82, 5.394], [1.285, 3.836, 5.418], [1.261, 6.39, 5.428], [-1.274, 2.551, 6.274], [-3.819, 5.098, 6.287], [3.792, 5.131, 6.309], [-1.271, 5.1, 6.319], [-1.284, 7.663, 6.33], [1.29, 2.582, 6.334], [1.285, 7.642, 6.352], [1.266, 5.121, 6.414], [0.009, 7.926, 7.062], [-2.565, 7.437, 7.088], [-5.099, 5.126, 7.172], [-0.027, 2.564, 7.224], [-0.044, 4.855, 7.226], [2.566, 5.386, 7.246], [-2.568, 5.057, 7.246], [-2.492, 2.512, 7.261], [-0.042, 8.981, 7.983], [-0.064, 1.261, 8.019], [-2.577, 6.378, 8.083], [-2.422, 3.8, 8.13], [3.401, 6.26, 9.253], [-0.511, 3.986, 9.25], [1.952, 4.321, 9.361], [-1.38, 6.359, 9.428], [1.107, 1.886, 9.602], [-3.139, 3.404, 9.766], [-0.586, 8.758, 9.838], [0.849, 6.373, 10.788], [0.184, 0.493, 11.392], [-2.329, 5.12, 11.534], [-1.538, 2.358, 11.524], [-1.518, 7.409, 11.709], [2.863, 4.688, 11.824], [0.217, 4.243, 11.905], [0.801, 8.568, 12.465], [1.339, 2.314, 13.011], [1.965, 6.596, 13.425], [-0.602, 6.117, 13.728], [-1.444, 3.401, 13.786], [-1.464, 8.461, 13.876], [4.426, 5.747, 13.947], [-3.166, 5.322, 14.166], [1.381, 4.52, 14.629], [0.854, 8.42, 15.232], [0.229, 2.524, 15.617], [-2.281, 7.167, 15.938], [3.658, 4.434, 16.033], [-1.481, 4.443, 16.011], [2.839, 6.799, 16.127], [0.243, 6.336, 16.384], [-4.279, 5.554, 16.778], [1.358, 4.329, 17.401], [-3.119, 3.642, 17.921]]}, "structure_relaxed_in_r2scan": {"lattice_angstrom": [[5.11, 5.11, 0.0], [-5.11, 5.11, 0.0], [-0.663, 0.35, 30.004]], "species": ["W", "Si", "W", "W", "Si", "W", "W", "W", "Si", "W", "Si", "W", "W", "Si", "N", "N", "N", "N", "N", "B", "B", "B", "B", "B", "B", "B", "B", "N", "N", "N", "N", "N", "N", "N", "N", "B", "B", "B", "B", "B", "B", "B", "B", "N", "N", "N", "N", "N", "N", "N", "N", "B", "B", "B", "B", "B", "B", "B", "B", "N", "N", "N", "N", "N", "N", "N", "N", "B", "B", "B", "B", "B", "B", "B", "B", "N", "N", "N", "N", "N", "N", "N", "N", "B", "B", "B", "B", "B", "B", "B", "B", "N", "N", "N", "N", "N", "N", "N", "N", "B", "B", "B", "B", "B", "B", "B", "B", "N", "N", "N", "N", "N", "N", "N", "N", "B", "B", "B", "B", "B", "B", "B", "B", "N", "N", "N", "N", "N", "N", "N", "N", "B", "B", "B", "B", "B", "B", "B", "B", "N", "N", "N", "N", "N", "N", "N", "N", "B", "B", "B", "B", "B", "B", "B", "B", "N", "N", "N", "N", "W", "W", "Si", "Si", "W", "Si", "W", "W", "Si", "W", "W", "Si", "W", "Si", "W", "W", "Si", "W", "W", "Si", "W", "Si", "W", "W", "Si", "W", "Si", "W", "W", "Si", "W", "W", "Si"], "cartesian_positions_angstrom": [[0.098, 7.753, -11.978], [4.363, 5.033, -11.873], [-0.015, 2.29, -11.748], [-0.554, 5.097, -11.652], [-2.58, 6.784, -11.603], [2.213, 6.211, -11.216], [-3.835, 4.812, -10.328], [-1.458, 8.766, -9.865], [1.16, 4.45, -9.732], [-1.312, 6.222, -9.55], [4.201, 6.013, -9.571], [-1.322, 3.265, -9.294], [1.343, 2.032, -9.138], [1.527, 7.038, -8.969], [-0.119, 7.609, -8.539], [-3.819, 5.188, -8.13], [3.834, 5.031, -8.127], [1.275, 5.34, -8.097], [-1.259, 4.994, -8.005], [0.01, 10.201, -7.296], [2.565, 5.119, -7.286], [-2.577, 5.09, -7.242], [-2.301, 2.58, -7.219], [-0.014, 2.563, -7.224], [0.012, 5.132, -7.198], [2.279, 2.524, -7.184], [-0.047, 7.665, -7.114], [2.529, 3.814, -6.364], [2.601, 6.403, -6.34], [-2.557, 3.814, -6.317], [0.006, 8.924, -6.337], [-0.02, 1.27, -6.324], [-2.568, 6.392, -6.312], [0.029, 3.837, -6.301], [-0.0, 6.415, -6.292], [-1.264, 3.843, -5.415], [3.813, 3.821, -5.436], [1.255, 1.269, -5.42], [-1.26, 1.273, -5.419], [1.31, 6.406, -5.412], [1.288, 8.924, -5.416], [1.273, 3.832, -5.412], [-1.301, 6.402, -5.403], [3.824, 5.097, -4.527], [-1.284, 5.117, -4.512], [-3.841, 5.102, -4.519], [1.291, 5.117, -4.518], [-1.269, 2.559, -4.511], [1.273, 2.552, -4.508], [-1.289, 7.672, -4.513], [1.283, 7.667, -4.505], [5.103, 5.103, -3.618], [-0.0, 2.556, -3.61], [-2.545, 2.556, -3.612], [-2.562, 5.11, -3.613], [2.547, 2.556, -3.61], [2.56, 5.11, -3.613], [0.001, 5.114, -3.617], [-0.004, 7.666, -3.612], [0.0, 1.278, -2.71], [0.0, 3.832, -2.71], [-2.555, 3.832, -2.71], [-2.555, 6.387, -2.71], [2.555, 3.832, -2.71], [2.555, 6.387, -2.71], [0.0, 6.387, -2.71], [0.0, 8.942, -2.71], [-3.832, 3.832, -1.807], [1.278, 1.278, -1.807], [3.832, 6.387, -1.807], [-1.278, 3.832, -1.807], [-1.278, 6.387, -1.807], [3.832, 3.832, -1.807], [1.278, 3.832, -1.807], [1.278, 6.387, -1.807], [-3.832, 5.11, -0.903], [1.278, 2.555, -0.903], [-1.278, 2.555, -0.903], [-1.278, 5.11, -0.903], [-1.278, 7.665, -0.903], [3.832, 5.11, -0.903], [1.278, 5.11, -0.903], [1.278, 7.665, -0.903], [-2.555, 2.555, 0.0], [-2.555, 5.11, 0.0], [5.11, 5.11, 0.0], [0.0, 2.555, 0.0], [0.0, 5.11, 0.0], [0.0, 7.665, 0.0], [2.555, 2.555, 0.0], [2.555, 5.11, 0.0], [-2.555, 3.832, 0.903], [-2.555, 6.387, 0.903], [0.0, 1.278, 0.903], [0.0, 3.832, 0.903], [0.0, 6.387, 0.903], [0.0, 8.942, 0.903], [2.555, 3.832, 0.903], [2.555, 6.387, 0.903], [3.832, 6.387, 1.807], [-1.278, 3.832, 1.807], [-3.832, 3.832, 1.807], [1.278, 1.278, 1.807], [1.278, 3.832, 1.807], [1.278, 6.387, 1.807], [-1.278, 6.387, 1.807], [3.832, 3.832, 1.807], [-1.278, 2.555, 2.71], [-1.278, 5.11, 2.71], [-3.832, 5.11, 2.71], [1.278, 2.555, 2.71], [1.278, 5.11, 2.71], [1.278, 7.665, 2.71], [-1.278, 7.665, 2.71], [3.832, 5.11, 2.71], [5.111, 5.111, 3.606], [0.006, 2.556, 3.611], [2.548, 7.662, 3.608], [-2.554, 5.113, 3.605], [2.558, 2.556, 3.612], [2.55, 5.117, 3.61], [0.003, 5.104, 3.613], [-0.003, 7.662, 3.615], [-2.558, 3.831, 4.498], [0.006, 1.275, 4.503], [-2.545, 6.39, 4.515], [-0.007, 8.942, 4.518], [2.541, 6.386, 4.514], [2.549, 3.841, 4.517], [0.012, 3.836, 4.518], [-0.003, 6.381, 4.524], [-3.822, 6.376, 5.402], [-3.823, 3.847, 5.399], [3.807, 3.867, 5.411], [-1.267, 6.356, 5.426], [-1.276, 1.284, 5.394], [-1.283, 3.82, 5.397], [1.295, 3.837, 5.438], [1.254, 6.38, 5.436], [-1.275, 2.549, 6.26], [-3.815, 5.1, 6.285], [3.808, 5.138, 6.309], [-1.269, 5.078, 6.32], [-1.285, 7.668, 6.347], [1.289, 2.568, 6.316], [1.276, 7.633, 6.346], [1.265, 5.126, 6.404], [0.006, 7.928, 7.082], [-2.58, 7.51, 7.18], [-5.078, 5.155, 7.198], [-0.024, 2.577, 7.191], [-0.041, 4.834, 7.243], [2.57, 5.362, 7.24], [-2.564, 5.035, 7.251], [-2.489, 2.503, 7.226], [-0.026, 9.004, 7.984], [0.007, 1.318, 8.025], [-2.529, 6.335, 8.053], [-2.435, 3.755, 8.102], [3.499, 6.181, 9.233], [-0.508, 3.966, 9.235], [1.922, 4.306, 9.122], [-1.246, 6.285, 9.315], [1.278, 1.882, 9.617], [-3.086, 3.249, 9.713], [-0.611, 8.664, 9.824], [0.89, 6.304, 10.861], [0.212, 0.413, 11.306], [-2.34, 5.022, 11.451], [-1.458, 2.27, 11.455], [-1.477, 7.277, 11.656], [2.859, 4.561, 11.745], [0.251, 4.147, 11.834], [0.865, 8.529, 12.393], [1.354, 2.217, 12.955], [2.037, 6.538, 13.343], [-0.52, 6.011, 13.696], [-1.426, 3.354, 13.734], [-1.399, 8.351, 13.818], [4.465, 5.636, 13.879], [-3.124, 5.235, 14.148], [1.44, 4.444, 14.539], [0.92, 8.306, 15.208], [0.254, 2.464, 15.52], [-2.246, 7.058, 15.889], [3.692, 4.317, 15.975], [-1.396, 4.375, 16.007], [2.897, 6.693, 16.032], [0.323, 6.221, 16.352], [-4.273, 5.484, 16.655], [1.414, 4.2, 17.353], [-3.081, 3.656, 17.869]]}}, {"contact_face": "(100)", "contact_strains_percent": [6.2, 3.5], "area_angstrom2": 52.2, "formula": "B73N76Si18W28", "electron_barrier_eV": 3.1, "hole_barrier_eV": 2.68, "interface_energy_J_per_m2": 3.88, "rough_electron_barriers_at_the_semiconductors_upper_and_lower_faces_from_the_field_in_its_middle_eV": [2.9, 3.31], "k_mesh": [6, 4, 1], "largest_force_eV_per_angstrom": 0.185, "relaxation_settled": true, "thickest_mixed_layer_angstrom": 0.0, "contact_atoms": 46, "contact_atoms_over_3.6_angstrom_from_the_semiconductors": 28, "structure_from_the_learned_potential": {"lattice_angstrom": [[5.11, 0.0, 0.0], [0.0, 10.22, 0.0], [-1.28, 3.821, 30.637]], "species": ["Si", "Si", "W", "W", "W", "W", "Si", "Si", "W", "W", "Si", "Si", "W", "W", "N", "N", "N", "N", "N", "B", "B", "B", "B", "B", "B", "B", "B", "N", "N", "N", "N", "N", "N", "N", "N", "B", "B", "B", "B", "B", "B", "B", "B", "N", "N", "N", "N", "N", "N", "N", "N", "B", "B", "B", "B", "B", "B", "B", "B", "N", "N", "N", "N", "N", "N", "N", "N", "B", "B", "B", "B", "B", "B", "B", "B", "N", "N", "N", "N", "N", "N", "N", "N", "B", "B", "B", "B", "B", "B", "B", "B", "N", "N", "N", "N", "N", "N", "N", "N", "B", "B", "B", "B", "B", "B", "B", "B", "N", "N", "N", "N", "N", "N", "N", "N", "B", "B", "B", "B", "B", "B", "B", "B", "N", "N", "N", "N", "N", "N", "N", "N", "B", "B", "B", "B", "B", "B", "B", "B", "N", "N", "N", "N", "N", "N", "N", "N", "B", "B", "B", "B", "B", "B", "B", "B", "N", "N", "N", "N", "N", "N", "N", "B", "Si", "Si", "W", "W", "W", "W", "Si", "Si", "W", "W", "Si", "Si", "W", "W", "W", "W", "Si", "Si", "W", "W", "W", "W", "Si", "Si", "W", "W", "Si", "Si", "W", "W", "W", "W"], "cartesian_positions_angstrom": [[5.099, 0.329, -12.172], [2.522, 7.041, -12.053], [5.001, 2.959, -11.701], [2.473, 4.435, -11.616], [5.09, 8.078, -11.321], [2.531, 9.517, -11.325], [2.63, 1.774, -10.613], [4.965, 5.392, -10.516], [0.021, 0.971, -9.717], [2.427, 5.955, -9.368], [3.801, 8.824, -9.278], [1.288, 8.838, -9.275], [1.21, 3.399, -9.242], [3.773, 3.465, -9.084], [3.884, 0.007, -8.159], [1.214, 0.018, -8.144], [3.751, 7.499, -8.127], [1.325, 7.533, -8.113], [1.267, 4.988, -7.95], [2.553, 0.08, -7.338], [5.092, 7.54, -7.291], [-0.013, 10.198, -7.23], [2.764, 2.64, -7.217], [4.897, 2.619, -7.209], [2.548, 7.638, -7.189], [2.505, 5.081, -7.123], [0.13, 5.075, -7.06], [2.559, 1.329, -6.397], [2.551, 8.964, -6.357], [5.093, 1.308, -6.368], [5.098, 8.903, -6.352], [5.086, 6.347, -6.295], [2.562, 6.367, -6.263], [5.103, 3.828, -6.242], [2.59, 3.835, -6.252], [1.273, 1.305, -5.459], [3.824, 8.941, -5.445], [1.274, 8.942, -5.45], [3.831, 1.28, -5.43], [3.828, 6.378, -5.373], [1.287, 6.379, -5.371], [1.298, 3.817, -5.352], [3.839, 3.836, -5.332], [1.276, 0.013, -4.557], [3.832, 10.224, -4.544], [1.279, 7.666, -4.52], [3.831, 7.668, -4.516], [1.28, 2.542, -4.509], [3.83, 2.54, -4.496], [1.281, 5.106, -4.491], [3.84, 5.111, -4.472], [2.557, 7.668, -3.601], [2.555, 0.001, -3.629], [2.553, 2.546, -3.596], [2.556, 5.117, -3.59], [5.112, 7.667, -3.606], [5.111, 0.006, -3.628], [5.112, 2.543, -3.597], [5.119, 5.117, -3.589], [2.555, 8.942, -2.71], [2.555, 1.278, -2.71], [2.555, 3.832, -2.71], [2.555, 6.387, -2.71], [5.11, 8.942, -2.71], [5.11, 1.278, -2.71], [5.11, 3.832, -2.71], [5.11, 6.387, -2.71], [3.832, 6.387, -1.807], [3.832, 8.942, -1.807], [3.832, 1.278, -1.807], [3.832, 3.832, -1.807], [1.278, 6.387, -1.807], [1.278, 8.942, -1.807], [1.278, 1.278, -1.807], [1.278, 3.832, -1.807], [3.832, 7.665, -0.903], [3.832, 10.22, -0.903], [3.832, 2.555, -0.903], [3.832, 5.11, -0.903], [1.278, 7.665, -0.903], [1.278, 10.22, -0.903], [1.278, 2.555, -0.903], [1.278, 5.11, -0.903], [0.0, 5.11, 0.0], [0.0, 7.665, 0.0], [0.0, 0.0, 0.0], [0.0, 2.555, 0.0], [2.555, 5.11, 0.0], [2.555, 7.665, 0.0], [2.555, 0.0, 0.0], [2.555, 2.555, 0.0], [0.0, 6.387, 0.903], [0.0, 8.942, 0.903], [0.0, 1.278, 0.903], [0.0, 3.832, 0.903], [2.555, 6.387, 0.903], [2.555, 8.942, 0.903], [2.555, 1.278, 0.903], [2.555, 3.832, 0.903], [1.278, 3.832, 1.807], [1.278, 6.387, 1.807], [1.278, 8.942, 1.807], [1.278, 1.278, 1.807], [3.832, 3.832, 1.807], [3.832, 6.387, 1.807], [3.832, 8.942, 1.807], [3.832, 1.278, 1.807], [1.278, 5.11, 2.71], [1.278, 7.665, 2.71], [1.278, 10.22, 2.71], [1.278, 2.555, 2.71], [3.832, 5.11, 2.71], [3.832, 7.665, 2.71], [3.832, 10.22, 2.71], [3.832, 2.555, 2.71], [2.555, 2.556, 3.601], [2.552, 5.109, 3.609], [2.554, 7.658, 3.602], [2.554, 0.01, 3.593], [0.0, 2.556, 3.599], [0.005, 5.108, 3.602], [0.003, 7.665, 3.601], [0.001, 0.007, 3.596], [5.112, 1.284, 4.507], [2.552, 8.943, 4.5], [5.116, 8.95, 4.508], [2.552, 1.284, 4.507], [0.006, 6.378, 4.508], [0.002, 3.831, 4.513], [2.549, 6.379, 4.524], [2.549, 3.834, 4.527], [3.822, 8.975, 5.37], [1.291, 8.983, 5.383], [1.279, 1.282, 5.404], [3.827, 1.284, 5.401], [1.269, 6.379, 5.408], [3.845, 6.373, 5.396], [3.829, 3.807, 5.403], [1.279, 3.798, 5.407], [3.846, 7.659, 6.286], [3.818, 0.003, 6.283], [1.272, 0.012, 6.296], [3.827, 2.553, 6.321], [1.272, 7.655, 6.322], [1.265, 2.543, 6.325], [3.859, 5.106, 6.355], [1.276, 5.128, 6.362], [5.104, 7.934, 6.997], [0.023, 4.826, 7.091], [5.096, 0.048, 7.19], [2.54, 0.01, 7.225], [2.573, 7.649, 7.245], [5.1, 2.514, 7.252], [2.541, 2.545, 7.267], [2.549, 5.116, 7.338], [5.067, 8.938, 8.056], [2.562, 8.931, 8.101], [5.072, 1.248, 8.117], [2.709, 6.414, 8.11], [2.566, 1.251, 8.117], [0.031, 3.835, 8.156], [2.52, 3.824, 8.166], [3.817, 9.035, 8.87], [1.262, 1.252, 9.298], [3.82, 3.729, 9.315], [1.162, 8.306, 9.692], [3.614, 6.781, 9.847], [3.808, 1.29, 9.951], [1.273, 3.592, 10.064], [1.008, 5.98, 10.625], [3.819, 9.136, 10.822], [1.221, 10.148, 11.426], [3.8, 4.832, 11.512], [5.08, 2.415, 12.082], [2.514, 2.418, 12.084], [2.478, 7.503, 12.329], [5.048, 7.544, 12.431], [3.774, 0.224, 12.884], [1.244, 4.684, 12.851], [1.277, 9.281, 13.863], [3.735, 5.792, 13.842], [1.237, 1.636, 14.228], [3.788, 3.193, 14.233], [3.771, 8.363, 14.824], [1.217, 6.652, 14.812], [3.8, 0.715, 15.299], [1.221, 4.065, 15.263], [1.219, 9.818, 16.269], [3.774, 5.214, 16.205], [5.042, 7.519, 16.889], [2.481, 7.537, 16.877], [2.518, 2.394, 16.842], [5.072, 2.393, 16.847], [1.245, 5.239, 17.497], [3.775, 9.814, 17.601]]}, "structure_relaxed_in_r2scan": {"lattice_angstrom": [[5.11, 0.0, 0.0], [0.0, 10.22, 0.0], [-1.253, 3.835, 30.609]], "species": ["Si", "Si", "W", "W", "W", "W", "Si", "Si", "W", "W", "Si", "Si", "W", "W", "N", "N", "N", "N", "N", "B", "B", "B", "B", "B", "B", "B", "B", "N", "N", "N", "N", "N", "N", "N", "N", "B", "B", "B", "B", "B", "B", "B", "B", "N", "N", "N", "N", "N", "N", "N", "N", "B", "B", "B", "B", "B", "B", "B", "B", "N", "N", "N", "N", "N", "N", "N", "N", "B", "B", "B", "B", "B", "B", "B", "B", "N", "N", "N", "N", "N", "N", "N", "N", "B", "B", "B", "B", "B", "B", "B", "B", "N", "N", "N", "N", "N", "N", "N", "N", "B", "B", "B", "B", "B", "B", "B", "B", "N", "N", "N", "N", "N", "N", "N", "N", "B", "B", "B", "B", "B", "B", "B", "B", "N", "N", "N", "N", "N", "N", "N", "N", "B", "B", "B", "B", "B", "B", "B", "B", "N", "N", "N", "N", "N", "N", "N", "N", "B", "B", "B", "B", "B", "B", "B", "B", "N", "N", "N", "N", "N", "N", "N", "B", "Si", "Si", "W", "W", "W", "W", "Si", "Si", "W", "W", "Si", "Si", "W", "W", "W", "W", "Si", "Si", "W", "W", "W", "W", "Si", "Si", "W", "W", "Si", "Si", "W", "W", "W", "W"], "cartesian_positions_angstrom": [[5.087, 0.342, -12.148], [2.522, 6.979, -11.99], [5.013, 2.976, -11.703], [2.471, 4.378, -11.625], [5.072, 8.111, -11.34], [2.508, 9.492, -11.339], [2.62, 1.729, -10.574], [5.022, 5.377, -10.525], [0.027, 1.003, -9.714], [2.459, 5.89, -9.357], [3.795, 8.821, -9.298], [1.284, 8.828, -9.294], [1.218, 3.364, -9.215], [3.77, 3.468, -9.126], [3.884, -0.001, -8.175], [1.22, -0.002, -8.166], [3.773, 7.507, -8.134], [1.319, 7.541, -8.124], [1.264, 4.996, -7.952], [2.554, 0.073, -7.349], [5.101, 7.558, -7.298], [-0.008, 10.196, -7.245], [2.726, 2.634, -7.237], [4.936, 2.617, -7.251], [2.552, 7.638, -7.214], [2.504, 5.076, -7.117], [0.147, 5.093, -7.057], [2.562, 1.322, -6.403], [2.555, 8.958, -6.358], [5.091, 1.302, -6.371], [5.101, 8.907, -6.348], [5.091, 6.361, -6.301], [2.557, 6.372, -6.274], [5.095, 3.828, -6.269], [2.587, 3.828, -6.26], [1.274, 1.302, -5.479], [3.827, 8.938, -5.453], [1.276, 8.94, -5.463], [3.83, 1.283, -5.448], [3.825, 6.384, -5.391], [1.287, 6.388, -5.384], [1.291, 3.819, -5.374], [3.839, 3.836, -5.36], [1.271, 0.008, -4.557], [3.829, 10.224, -4.539], [1.275, 7.668, -4.516], [3.828, 7.665, -4.512], [1.278, 2.548, -4.516], [3.832, 2.549, -4.504], [1.278, 5.11, -4.492], [3.836, 5.115, -4.483], [2.553, 7.671, -3.614], [2.548, 0.002, -3.637], [2.556, 2.545, -3.61], [2.558, 5.111, -3.595], [5.108, 7.673, -3.615], [5.11, 0.004, -3.635], [5.11, 2.544, -3.609], [5.11, 5.111, -3.595], [2.555, 8.942, -2.71], [2.555, 1.278, -2.71], [2.555, 3.832, -2.71], [2.555, 6.387, -2.71], [5.11, 8.942, -2.71], [5.11, 1.278, -2.71], [5.11, 3.832, -2.71], [5.11, 6.387, -2.71], [3.832, 6.387, -1.807], [3.832, 8.942, -1.807], [3.832, 1.278, -1.807], [3.832, 3.832, -1.807], [1.278, 6.387, -1.807], [1.278, 8.942, -1.807], [1.278, 1.278, -1.807], [1.278, 3.832, -1.807], [3.832, 7.665, -0.903], [3.832, 10.22, -0.903], [3.832, 2.555, -0.903], [3.832, 5.11, -0.903], [1.278, 7.665, -0.903], [1.278, 10.22, -0.903], [1.278, 2.555, -0.903], [1.278, 5.11, -0.903], [0.0, 5.11, 0.0], [0.0, 7.665, 0.0], [0.0, 0.0, 0.0], [0.0, 2.555, 0.0], [2.555, 5.11, 0.0], [2.555, 7.665, 0.0], [2.555, 0.0, 0.0], [2.555, 2.555, 0.0], [0.0, 6.387, 0.903], [0.0, 8.942, 0.903], [0.0, 1.278, 0.903], [0.0, 3.832, 0.903], [2.555, 6.387, 0.903], [2.555, 8.942, 0.903], [2.555, 1.278, 0.903], [2.555, 3.832, 0.903], [1.278, 3.832, 1.807], [1.278, 6.387, 1.807], [1.278, 8.942, 1.807], [1.278, 1.278, 1.807], [3.832, 3.832, 1.807], [3.832, 6.387, 1.807], [3.832, 8.942, 1.807], [3.832, 1.278, 1.807], [1.278, 5.11, 2.71], [1.278, 7.665, 2.71], [1.278, 10.22, 2.71], [1.278, 2.555, 2.71], [3.832, 5.11, 2.71], [3.832, 7.665, 2.71], [3.832, 10.22, 2.71], [3.832, 2.555, 2.71], [2.555, 2.549, 3.61], [2.554, 5.105, 3.617], [2.555, 7.662, 3.613], [2.555, 0.01, 3.605], [-0.0, 2.55, 3.612], [0.001, 5.105, 3.613], [0.001, 7.665, 3.609], [-0.0, 0.008, 3.605], [5.107, 1.281, 4.512], [2.554, 8.946, 4.504], [5.111, 8.95, 4.5], [2.552, 1.282, 4.512], [0.002, 6.379, 4.513], [0.002, 3.827, 4.521], [2.554, 6.377, 4.525], [2.554, 3.83, 4.526], [3.83, 8.966, 5.39], [1.28, 8.968, 5.394], [1.275, 1.285, 5.418], [3.826, 1.282, 5.422], [1.269, 6.381, 5.424], [3.843, 6.37, 5.421], [3.828, 3.806, 5.428], [1.282, 3.809, 5.426], [3.844, 7.653, 6.288], [3.825, 0.0, 6.298], [1.268, 0.009, 6.299], [3.822, 2.552, 6.335], [1.269, 7.662, 6.309], [1.274, 2.549, 6.33], [3.845, 5.102, 6.36], [1.27, 5.127, 6.364], [5.101, 7.861, 7.066], [0.014, 4.873, 7.122], [5.103, 0.03, 7.213], [2.538, 0.007, 7.225], [2.56, 7.662, 7.232], [5.106, 2.522, 7.256], [2.54, 2.552, 7.283], [2.532, 5.133, 7.348], [5.063, 8.933, 8.055], [2.555, 8.947, 8.07], [5.079, 1.249, 8.124], [2.634, 6.447, 8.11], [2.565, 1.248, 8.119], [0.027, 3.834, 8.148], [2.518, 3.831, 8.164], [3.8, 9.018, 8.845], [1.271, 1.235, 9.28], [3.825, 3.728, 9.283], [1.235, 8.24, 9.642], [3.701, 6.724, 9.808], [3.812, 1.284, 9.971], [1.286, 3.59, 10.115], [1.054, 5.978, 10.648], [3.852, 9.1, 10.799], [1.246, 10.143, 11.41], [3.813, 4.814, 11.526], [5.094, 2.379, 12.095], [2.523, 2.381, 12.093], [2.518, 7.484, 12.321], [5.08, 7.519, 12.396], [3.79, 0.173, 12.874], [1.266, 4.651, 12.865], [1.288, 9.282, 13.831], [3.77, 5.762, 13.839], [1.249, 1.638, 14.212], [3.806, 3.146, 14.214], [3.792, 8.307, 14.788], [1.235, 6.719, 14.789], [3.798, 0.697, 15.292], [1.232, 4.067, 15.273], [1.241, 9.859, 16.262], [3.789, 5.168, 16.199], [5.064, 7.52, 16.853], [2.501, 7.535, 16.84], [2.526, 2.384, 16.858], [5.092, 2.364, 16.854], [1.248, 5.231, 17.505], [3.79, 9.807, 17.588]]}}], "notes_on_the_results": {"notes": ["the search could add or remove atoms at the chemical potentials given, as if from a reservoir, and the interface energy includes what that gained; had the two crystals been their only source, with pure elements left over, the same cells would give 4.42 J/m², or less if those elements reacted in turn"]}, "run_times": ["structure search with the learned potential PET-MAD, 2 runs (192 to 195 atoms): 1,248 to 1,358 s each on 16 vCPUs (AMD EPYC).", "r²SCAN relaxation in our DFT code, 2 runs (192 to 195 atoms): 339 to 672 s each on 16 vCPUs (AMD EPYC).", "r²SCAN single point in our DFT code (192 atoms): 414 s on 16 vCPUs (AMD EPYC).", "r²SCAN single point in our DFT code (195 atoms): 146 s on 16 vCPUs (AMD EPYC)."]}